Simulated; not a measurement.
{"formula": "AgCuS", "space_group": "Pnma", "property": "point defect", "of": {"defect": "Ag vacancy"}, "method": {"name": "r²SCAN supercell at one k-point, searched from several starting structures in PBEsol, corrected for its size, and set against HSE06's band edges", "program": "VASP 6.6.1, with our DFT code for the band edges and the permittivity, and pydefect 0.10.1 for the correction"}, "notes": ["Charges from +1 to −1 were calculated, in a supercell of 48 atoms whose images lie 10.3 Å apart. There, at one mean-value k-point, away from Γ, VASP relaxed seven defect structures with PBEsol, and then, with r²SCAN, the best at each charge that the defect held. A relaxation stops, often at its first step in the second functional, once it is predicted to gain under 4 meV more in the first or 8 meV in the second, and that gain is counted. One that runs out of steps may have up to 50 meV left. The size correction (after Kumagai and Oba) uses a static permittivity of 12 to 22 by axis.", "Aligned by the mean electrostatic potential, HSE06's valence-band top lies 0.68 eV below r²SCAN's, and its conduction-band bottom 0.12 eV below r²SCAN's, whose gap is 0.66 eV with the supercell's settings. Unless it is said below, a deep level stays put while those edges move, so its depth changes by that edge's shift.", "The remaining notes are on the crystal's structure and ground state.", "A measured crystal that otherwise matches it is reported with a distortion to a lower symmetry, which the calculated one lacks.", "r²SCAN puts Cu's and Ag's filled d levels too high, so such a compound's gap is typically 0.6 to 1.1 eV too narrow, and can close."], "structure": {"cell": {"a": 8.156, "b": 3.98, "c": 6.577}, "sites": [["Ag", "4c", 0.0127, 0.25, 0.1787], ["Cu", "4c", 0.24, 0.25, 0.8015], ["S", "4c", 0.2268, 0.25, 0.4519]], "relaxed_in": "r²SCAN", "starting_structure": "a measured one from the Crystallography Open Database"}, "values": {"host_band_gap_eV": 1.22, "stable_charges": [0, -1], "transition_levels": [{"charges": "0/-1", "above_valence_band_eV": 0.03, "below_conduction_band_eV": 1.19, "kind": "shallow acceptor"}], "formation_energy_with_fermi_level_at_valence_band_top_eV": {"0": 0.65, "-1": 0.69}, "formation_energy_with_fermi_level_in_mid_gap_eV": 0.07, "growth_for_these_energies": {"favours_the_defect": "most", "chemical_potentials_from_elements_at_0_K_eV": {"Ag": 0.0}, "in_equilibrium_with": ["the phases into which the crystal would decompose, in its place", "elemental Ag"]}}, "ground_state": {"method": "r²SCAN", "program": "our DFT code", "energy_above_hull_meV_per_atom": 17, "magnetic_order": "none"}, "notes_on_the_results": {"notes": ["The level (0/−1) is shallow: no deeper state of its hole was found by a search that began in PBEsol, and a hydrogen-like model with a calculated band mass of 0.58 free-electron masses binds it by roughly 0.033 eV.", "At a charge of −1, its 2 nearest S (at first 2.50 Å away) move about 0.1 Å inwards, and its 4 nearest Cu (at first 2.87 to 2.95 Å away) move by under 0.05 Å on average.", "These energies put the crystal 17 meV per atom above its competing phases of other formulas, which is within the functional's error, so it is taken as level with them, which narrows the chemical potentials' range or fixes them.", "With the Fermi level less than 0.54 eV below the conduction-band bottom its energy is below zero, so it would form until it had pushed the Fermi level back.", "The remaining notes are on the crystal's structure and ground state.", "The crystal's relaxation began in space group Pmc2_1 with 12 atoms in the primitive cell, and ended within 0.03 Å of the higher symmetry of space group Pnma."], "on_the_method": {"known_error": "This sort of defect wasn't checked systematically, but donors' levels deeper than 0.1 eV were 0.4 eV from measured ones on average, and anion vacancies' 0.6 eV; formation energies were 0.5 eV off for Schottky and Frenkel pairs, nearly all in halides, and a like calculation of neutral oxygen vacancies was 0.8 eV off."}}, "run_times": {"this_property": ["Our DFT code, r²SCAN single point (12 atoms, 54 k-points): 10 s on 4 vCPUs (AMD EPYC).", "Our DFT code, HSE06 single point with band energies (12 atoms, 72 k-points, bands at 2 k-points): 2.3 min on 16 vCPUs (AMD EPYC).", "Our DFT code, r²SCAN single point with band energies (12 atoms, 108 k-points, bands at 4 k-points): 13 s on 4 vCPUs (AMD EPYC).", "Our DFT code, r²SCAN DFPT Γ-point phonons, permittivity and Born charges with their ground state (12 atoms, 200 k-points, further k-points of its own for the field's response): 2.1 min on 16 vCPUs (AMD EPYC).", "pydefect, finite-size charge corrections, 6 runs: 2 to 3 s each on 4 vCPUs (AMD EPYC), summing to 15 s.", "Its runs, timed or not, include those on the perfect crystal, and any on an element, but not those behind its hull of competing phases."]}}